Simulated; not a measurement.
{"formula": "Ir3ZnB2", "space_group": "Pmma", "property": "relaxed structure and formation energy", "method": {"name": "r²SCAN", "program": "our DFT code", "known_error": "On alloys and other crystals with few anions or none in our tests, it missed measured formation enthalpies by 0.05 eV per atom and volumes by 1.5% on average. Its competing phases and elements may have used any of our builds. Put on one zero, their energies agreed within 0.13 meV per atom in nine of ten, but about one magnetic run in fifty ended in another state."}, "notes": ["A learned potential took the relaxation's first steps, and DFT finished it. No distortion of lower symmetry was looked for, except any that an order of spins or orbitals brings, so the crystal may be unstable against one.", "The values with spin–orbit coupling rest on a further run, with no atom moved. All the others leave it out. In our tests on six compounds, our DFT code and VASP differed by 0.01 eV per atom on average in the coupling's effect on the formation energy.", "The hull is built from a list of measured and predicted phases of these elements, in the same method. Most of those were relaxed by a learned potential and then loosely by DFT, which in a few left the potential's cell as it was.", "In our tests the cohesive energies of 22 transition metals missed by 0.4 eV per atom on average, and a compound carries its elements' errors in proportion.", "The states at the Fermi level are averaged over about 0.1 eV.", "A label such as Ir1 counts that element's sites, in the structure's order.", "The formation energy is relative to fcc Ir, hcp Zn and α-rhombohedral B.", "Our list of phases has no other structure of this formula, so none was compared."], "structure": {"cell": {"a": 5.633, "b": 2.882, "c": 8.729}, "sites": [["Ir", "2a", 0, 0, 0], ["Ir", "4j", 0.0014, 0.5, 0.2874], ["Zn", "2e", 0.25, 0, 0.4937], ["B", "2e", 0.25, 0, 0.7893], ["B", "2f", 0.25, 0.5, 0.1095]], "relaxed_in": "r²SCAN", "before_relaxation": {"source": "a calculated one from the Alexandria database", "space_group": "Pmma", "cell": {"a": 5.668, "b": 2.895, "c": 8.863}, "sites": [["Ir", "2a", 0, 0, 0], ["Ir", "4j", 0.0015, 0.5, 0.2859], ["Zn", "2e", 0.25, 0, 0.4937], ["B", "2e", 0.25, 0, 0.7916], ["B", "2f", 0.25, 0.5, 0.1094]]}}, "values": {"formation_energy_eV_per_atom": -0.291, "energy_above_hull_meV_per_atom": 17, "cohesive_energy_eV_per_atom": 6.16, "band_gap_eV": 0.0, "states_at_fermi_level_per_eV_per_atom": 0.29, "unenhanced_sommerfeld_coefficient_mJ_per_K2_per_mol_of_atoms": 0.67, "density_g_per_cm3": 15.55, "volume_Å3_per_atom": 11.81, "magnetic_order": "none", "formation_energy_with_spin_orbit_eV_per_atom": -0.269, "band_gap_with_spin_orbit_eV": 0.0, "states_at_fermi_level_with_spin_orbit_per_eV_per_atom": 0.29, "dimensions_of_bonding": 3, "is_polar": false, "nearest_neighbours_Å": {"Ir–B": 2.09, "Zn–B": 2.58}, "neighbours": {"Ir1": "6 B (4 at 2.23 and 2 at 2.32 Å) and 8 Ir (2 at 2.82, 2 at 2.88 and 4 at 2.89 Å) [IrB₆ octahedron, angles 81 to 99°]", "Ir2": "3 B (1 at 2.09 and 2 at 2.13 Å), 4 Zn (2 at 2.70 and 2 at 2.78 Å) and 6 Ir at 2.80 to 2.89 Å", "Zn": "1 B at 2.58 Å, 8 Ir (4 at 2.70 and 4 at 2.78 Å) and 4 Zn (2 at 2.82 and 2 at 2.88 Å)", "B1": "6 Ir (4 at 2.13 and 2 at 2.32 Å) and 1 Zn at 2.58 Å", "B2": "6 Ir (2 at 2.09 and 4 at 2.23 Å) [BIr₆ trigonal prism]"}, "lowest_mixture_of_other_formulas": [{"formula": "Ir9Zn3B5", "space_group": "P-62m", "share_of_atoms": 0.654, "formation_energy_eV_per_atom": -0.297, "structure_is_from": "our own calculations"}, {"formula": "Ir2ZnB2", "space_group": "I4/mmm", "share_of_atoms": 0.256, "formation_energy_eV_per_atom": -0.353, "structure_is_from": "the Materials Project"}, {"formula": "Ir4B3", "space_group": "Fmm2", "share_of_atoms": 0.09, "formation_energy_eV_per_atom": -0.26, "structure_is_from": "our own calculations"}], "energy_above_that_mixture_meV_per_atom": 17}, "notes_on_the_results": {"notes": ["The relaxed crystal is itself among the listed phases, one from Alexandria.", "No lower state came from starting with parallel spins.", "Its electrons could fill whole bands, but these overlap the next by at least 1.91 eV."]}, "run_times": {"relaxation_and_ground_state": ["The learned potential PET-MAD, first guess at the structure, which DFT may not use (12 atoms): 15 s on 4 vCPUs (Intel Xeon).", "Our DFT code, r²SCAN single point, 5 runs (12 atoms): from 9 s (60 k-points, spin-polarised) to 24 s (576 k-points) on 4 vCPUs (AMD EPYC), summing to 83 s.", "Our DFT code, r²SCAN relaxation, 2 runs (12 atoms): 11 s (270 k-points, 6 steps) and 13 s (576 k-points, 4 steps) on 16 vCPUs (AMD EPYC).", "Our DFT code, r²SCAN single point with band energies (12 atoms, 300 k-points, bands at 285 k-points): 10 s on 16 vCPUs (AMD EPYC).", "Our DFT code, r²SCAN single point with density of states (12 atoms, 162 k-points, 1,296-point k-mesh for the density of states): 12 s on 16 vCPUs (AMD EPYC).", "Our DFT code, r²SCAN+SOC single point with density of states (12 atoms, 162 k-points, 1,296-point k-mesh for the density of states): 32 s on 16 vCPUs (AMD EPYC).", "Together these used 27 vCPU-minutes."]}}